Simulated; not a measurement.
{"material": "amorphous Sn₇₄Zn₂₆ oxide", "nominal_atomic_percent": {"O": 63.5, "Sn": 27.01, "Zn": 9.49}, "how_its_cells_were_made": "The learned potential PET-MAD-S 1.6 cooled 6 melts of about 100 atoms (starting temperature 3200 to 3800 K) at 71 to 85 K/ps, with its pressure corrected to DFT's, to 45% of their starting temperature, and then to 300 K in a few ps. VASP, in r²SCAN+rVV10 without spin, then relaxed each glass's atoms and volume at 0 K. Springs kept the hot anions from pairing. So fast a quench leaves more disorder than a real glass has, and the composition may really crystallise or unmix.", "cell": "Number 1 of 6. One cell's values scatter about the glass's.", "atoms_in_the_cell": {"O": 63, "Sn": 27, "Zn": 9}, "structure": {"method": "A learned potential's quench, last relaxed in r²SCAN+rVV10 by our DFT code.", "cubic_cell_side_angstrom": 10.746, "positions_angstrom": {"O": [[0.31, 3.26, 7.16], [8.2, 4.67, 4.38], [1.06, 8.51, 0.41], [6.72, 8.26, 7.28], [3.93, 9.85, 3.39], [4.3, 7.63, 1.15], [5.7, 2.36, 6.73], [2.68, 9.33, 6.14], [3.26, 2.81, 0.8], [4.65, 4.26, 8.66], [10.15, 1.82, 10.72], [6.41, 2.4, 4.17], [6.48, 8.99, 10.3], [9.61, 7.92, 2.73], [4.39, 7.04, 6.48], [9.36, 9.3, 8.69], [10.1, 10.44, 3.6], [8.33, 10.05, 5.81], [7.45, 1.11, 0.01], [8.7, 2.34, 2.37], [1.69, 5.56, 0.02], [6.53, 6.48, 9.65], [1.68, 5.81, 7.81], [7.69, 7.67, 4.85], [9.23, 4.81, 1.69], [7.12, 4.06, 10.38], [2.28, 3.3, 8.93], [9.34, 9.84, 0.65], [10.35, 8.24, 5.5], [3.61, 4.85, 3.15], [1.44, 8.66, 8.32], [5.46, 10.33, 5.6], [5.2, 7.35, 3.89], [4.39, 9.79, 8.61], [9.68, 1.48, 8.3], [3.66, 2.1, 3.71], [1.86, 0.61, 4.55], [9.29, 6.85, 10.35], [7.49, 4.51, 7.47], [9.33, 6.65, 7.65], [6.26, 5.0, 2.26], [7.16, 0.19, 8.39], [0.76, 3.35, 2.29], [1.17, 6.24, 2.26], [1.48, 0.42, 1.73], [6.92, 7.55, 1.88], [4.3, 5.04, 0.29], [9.74, 4.2, 9.72], [10.58, 2.34, 4.54], [3.69, 7.13, 9.02], [4.55, 10.54, 0.77], [1.37, 8.69, 3.4], [6.96, 10.1, 2.89], [3.25, 1.14, 6.8], [0.48, 0.04, 6.75], [3.17, 4.19, 6.04], [1.78, 0.7, 9.51], [8.22, 1.98, 6.01], [4.64, 1.69, 9.44], [2.07, 6.71, 5.22], [5.78, 2.44, 1.52], [5.71, 4.94, 4.93], [0.01, 5.15, 4.65]], "Sn": [[0.23, 9.58, 1.86], [8.67, 3.16, 0.57], [5.18, 3.28, 10.53], [0.33, 2.76, 9.12], [2.94, 5.24, 9.31], [5.8, 0.11, 9.91], [0.4, 6.95, 3.93], [8.98, 0.26, 9.73], [8.75, 8.38, 6.97], [2.88, 0.92, 0.45], [5.03, 3.4, 3.11], [3.87, 5.81, 4.9], [2.52, 7.47, 7.14], [5.77, 6.26, 0.77], [9.84, 3.79, 3.38], [6.84, 0.63, 6.52], [0.88, 9.77, 5.04], [6.97, 6.18, 3.72], [7.07, 3.65, 5.78], [8.32, 5.51, 8.95], [5.46, 8.01, 8.77], [8.52, 9.24, 3.87], [10.18, 1.69, 6.33], [5.25, 9.0, 2.3], [3.81, 0.45, 4.81], [2.39, 10.41, 7.92], [3.87, 2.9, 7.44]], "Zn": [[5.62, 8.35, 5.59], [10.57, 5.88, 0.77], [1.47, 1.9, 3.22], [2.38, 7.27, 1.04], [8.22, 8.24, 0.46], [2.21, 4.46, 1.74], [1.17, 4.69, 6.19], [10.72, 8.12, 9.54], [7.11, 1.31, 2.58]]}}, "density": {"method": "The volume that VASP's r²SCAN+rVV10 gave after the learned potential's quench.", "known_error": "It was 4% from the measured density (root mean square) in 45 oxide glasses and dense films.", "g_per_cm3": 6.43}, "thermal_conductivity": {"method": "Calculated by the harmonic theory of Allen and Feldman, in r²SCAN+rVV10 without spin, by our plane-wave PAW DFT code. That relaxed the cell's atoms again at its volume, to 0.003 eV/Å, and found its force constants by perturbation theory, at 500 eV and Γ. They were interpolated to 4×4×4 wavevectors, with the long-ranged forces of the Born charges. A mode's diffusivity sums its couplings to the others by the heat flux, and we gave that sum's delta function a Gaussian's standard deviation of 1 meV, which is four spacings of the lower half of the modes. The modes have Bose–Einstein statistics, and the structure is frozen at every temperature. Anharmonicity, the long free paths of sound waves, any electrons' heat and a film's interfaces are left out.", "known_error": "It usually reads low, and it failed its check on films. For about 55 bulk oxide glasses at room temperature, it gave a median 0.8 of the measured value, and 0.65 to 1.1 for eight in ten. About a quarter of those were measured as diffusivities, which we multiplied by our own heat capacities. For 19 oxide and nitride films the median was 0.8 too, but that range was 0.5 to 1.6, and it predicted the changes between one laboratory's films no better than assuming none. In–Zn and In–Ga–Zn oxides read 0.45 to 0.75, and no oxide of Hf or Zr could be checked. Other temperatures are nearly unchecked, and the cold values can be much lower still, as Si₃N₄'s was at 100 K.", "at_300_k_w_per_m_k": 0.811, "along_x_y_and_z_at_300_k_w_per_m_k": [0.762, 0.878, 0.793], "by_temperature_w_per_m_k": {"100 K": 0.46, "150 K": 0.603, "200 K": 0.699, "250 K": 0.765, "300 K": 0.811, "400 K": 0.867, "500 K": 0.898, "600 K": 0.916}}, "dielectric_response": {"method": "Perturbation theory in r²SCAN+rVV10 by our DFT code, on a shifted 2×2×2 mesh, with the ions' part from the harmonic modes at Γ. One soft mode can dominate that part in a cell.", "known_error": "These weren't themselves checked against measurements. In 356 oxide cells both constants were a median 2% above those of a method in VASP, whose static constant erred by about 25% against measured oxides. That one was 1.6 to 1.8 times too high for five of nine films with much La or Zr, and only 0.4 to 0.6 of the four highest measured constants, those of Nb₂O₅, SrTa₂O₆, LaLuO₃ and a bismuth borate.", "electronic_dielectric_constant": 4.36, "static_dielectric_constant": 19.0, "mean_born_charges_e": {"O": -2.07, "Sn": 4.07, "Zn": 2.28}}, "run_times": ["r²SCAN+rVV10 relaxation, perturbation theory with a field and Allen–Feldman sums in our DFT code (99 atoms): 491 s on 16 vCPUs (AMD EPYC)."]}